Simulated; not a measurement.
{"formula": "Zr2TiSe6", "space_group": "C2/m", "property": "band gap", "method": {"name": "HSE06, without phonons or spin–orbit coupling, but for the values that name the coupling", "program": "dft"}, "notes": ["The change that spin–orbit coupling makes to the gap is from HSE06 made self-consistent with it.", "In our tests on 16 gaps under 4 eV, HSE06 with the coupling was 0.2 eV narrower than measured on average, and it can be 1 eV narrower in an ionic crystal.", "Coordinates of k are in the reciprocal axes of the conventional cell."], "values": {"band_gap_eV": 0.64, "gap_type": "indirect", "valence_top_at": "Γ", "conduction_bottom_at": "zone-boundary point k = (0, 0, 0.5)", "least_direct_gap_eV": 0.77, "least_direct_gap_at": "Γ", "band_gap_with_spin_orbit_eV": 0.47, "least_direct_gap_with_spin_orbit_eV": 0.6}, "structure": {"cell": {"a": 13.891, "b": 3.715, "c": 8.901, "beta": 106.15}, "sites": [["Zr", "4i", 0.3341, 0, 0.6718], ["Ti", "2a", 0, 0, 0], ["Se", "4i", 0.0231, 0, 0.2966], ["Se", "4i", 0.3091, 0, 0.3594], ["Se", "4i", 0.3673, 0, 0.9812]], "relaxed_in": "r²SCAN+rVV10", "starting_structure": "a calculated one from the Alexandria database"}, "ground_state": {"method": "r²SCAN+rVV10", "program": "dft", "energy_above_hull_meV_per_atom": 16, "band_gap_eV": 0.24, "magnetic_order": "none"}, "notes_on_the_results": {"on_the_method": {"known_error": "In our tests on 27 semiconductors to which it gave under 1 eV, HSE06 missed the measured gap by 0.2 eV on average."}}, "run_times": {"this_property": ["HSE06 single point with band energies, 6 runs (9 atoms): from 24 s (48 k-points, bands at 1 k-point) to 44 s (36 k-points, bands at 4 k-points) on 16 vCPUs, summing to 3.5 min.", "HSE06 single point, 3 runs (9 atoms): from 44 s (48 k-points) to 58 s (60 k-points) on 16 vCPUs (AMD EPYC), summing to 2.5 min.", "r²SCAN+SOC single point with band energies (9 atoms, 60 k-points, with a search for the band edges over many further k-points): 18 s on 16 vCPUs (AMD EPYC).", "HSE06+SOC single point (9 atoms, 48 k-points): 2.7 min on 16 vCPUs (AMD EPYC).", "HSE06+SOC single point with band energies (9 atoms, 48 k-points, bands at 5 k-points): 2.6 min on 32 vCPUs (AMD EPYC).", "r²SCAN single point, 2 runs (9 atoms): 23 s (48 k-points) and 50 s (200 k-points) on 4 vCPUs (AMD EPYC).", "r²SCAN single point with band energies (9 atoms, 120 k-points, bands at 139 k-points): 12 s on 16 vCPUs (AMD EPYC).", "r²SCAN single point with band energies (9 atoms, 120 k-points, bands at 20 k-points): 13 s on 4 vCPUs (AMD EPYC).", "Together these used 3.9 vCPU-hours."]}}